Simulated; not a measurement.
{"formula": "Li2SnSe3", "space_group": "Cc", "property": "point defect", "of": {"defect": "Sb on Sn's site"}, "method": {"name": "HSE06 supercell at one k-point, with the atoms held where r²SCAN+rVV10 left them after a search in PBEsol, and corrected for its size", "program": "VASP 6.6.1, with our DFT code for the band gap and the permittivities, and pydefect 0.10.1 for the correction", "known_error": "Twenty donors' levels were 0.13 eV from measured ones on average, but the eight deeper than 0.1 eV were 0.3 off and the worst 1.2."}, "notes": ["Charges from +1 to −1 were calculated, in a supercell of 48 atoms whose images lie 10.6 Å apart. There, at one mean-value k-point, away from Γ, VASP relaxed eleven defect structures with PBEsol, and then, with r²SCAN+rVV10, the best at each charge that the defect held. A relaxation stops, often at its first step in the second functional, once it is predicted to gain under 4 meV more in the first or 8 meV in the second, and that gain is counted. One that runs out of steps may have up to 50 meV left. The size correction (after Kumagai and Oba) uses a static permittivity of 7.1 to 9.6 by axis.", "Only the nearest neighbours are listed, so longer bonds may be left out.", "The remaining notes are on the crystal's structure and ground state.", "The gap in r²SCAN+rVV10 is typically 20 to 30% too narrow, by our tests."], "values": {"host_band_gap_eV": 2.21, "stable_charges": [1, 0, -1], "transition_levels": [{"charges": "+1/0", "above_valence_band_eV": 1.22, "below_conduction_band_eV": 0.99}, {"charges": "0/-1", "above_valence_band_eV": 1.64, "below_conduction_band_eV": 0.57}]}, "structure": {"cell": {"a": 12.522, "b": 7.21, "c": 7.826, "beta": 120.98}, "sites": [["Li", "4a", 0, 0.0658, 0], ["Li", "4a", 0.1739, 0.4123, 0.5264], ["Sn", "4a", 0.3172, 0.0852, -0.0068], ["Se", "4a", 0.1235, 0.0972, 0.3746], ["Se", "4a", 0.2921, 0.4174, 0.897], ["Se", "4a", 0.4575, 0.0797, 0.3828]], "relaxed_in": "r²SCAN+rVV10", "starting_structure": "a measured one from the Crystallography Open Database"}, "ground_state": {"method": "r²SCAN+rVV10", "program": "our DFT code", "energy_above_hull_meV_per_atom": 0, "magnetic_order": "none"}, "notes_on_the_results": {"notes": ["VASP then ran HSE06 on three of the defect's structures and on the perfect cell, with the atoms held. Those are the states that were stable in r²SCAN or might become so, and the hybrid hasn't tested any other charge. The valence-band top is the perfect cell's highest level, moved by r²SCAN's step from its k-point to the true top, and the gap of 2.2 eV is HSE06's by our DFT code. These values leave out spin–orbit coupling, which narrows the ground state's gap by 0.07 eV.", "As the Fermi level rises through the gap, the defect's charge goes from +1 to 0, then −1. (+1/0) lies 1.22 eV above the valence-band top and 0.99 eV below the conduction-band bottom. (0/−1) lies 1.64 eV above the valence-band top and 0.57 eV below the conduction-band bottom.", "Counting from the valence-band top, the study from r²SCAN+rVV10's energies, in the same gap, has (+1/0) at 1.07 eV; (0/−1) at 1.57 eV.", "At a charge of +1, it has 4 Se at 2.47 to 2.59 Å, where Sn had 4 Se at 2.48 to 2.62 Å. At a charge of 0, with one unpaired electron and 89% of the atoms' spin on four Se and one Sb, it has 4 Se at 2.52 to 2.76 Å, where Sn had 4 Se at 2.48 to 2.62 Å. At a charge of −1, it has 4 Se at 2.57 to 2.94 Å, where Sn had 4 Se at 2.48 to 2.62 Å, and lies 0.4 Å off the site."]}, "run_times": {"this_property": ["Our DFT code, r²SCAN single point, 2 runs (12 atoms): 12 s (36 k-points) and 18 s (5×5×5 k-mesh) on 4 vCPUs (AMD EPYC 9R45).", "Our DFT code, r²SCAN single point with band energies, 3 runs (12 atoms): from 23 s (36 k-points, bands at 5 k-points) to 43 s (36 k-points, bands at 75 k-points) on 4 vCPUs (Intel Xeon), summing to 99 s.", "Our DFT code, HSE06 single point (12 atoms, 36 k-points): 84 s on 16 vCPUs (Intel Xeon).", "Our DFT code, r²SCAN DFPT Γ-point phonons, permittivity and Born charges with their ground state (12 atoms, 48 k-points, further k-points of its own for the field's response): 95 s on 16 vCPUs (AMD EPYC).", "pydefect, finite-size charge corrections, 12 runs: 1 to 2 s each on 4 vCPUs (AMD EPYC), summing to 17 s.", "Its runs, timed or not, include those on the perfect crystal, and the semilocal search for the defect's structures."]}}